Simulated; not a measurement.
{"formula": "NaPuS2", "space_group": "R-3m", "property": "magnetic ground state among collinear orders", "method": {"name": "r²SCAN", "program": "dft", "known_error": "On compounds of Ce, Yb and the actinides in our tests, it told rightly whether a magnet has a net moment or is an antiferromagnet in 29 of 41, and gave moments to 30 of 43 that have no magnetic order."}, "notes": ["The moments are spins alone, and a site's is that within a sphere whose radius is about 0.4 of its atom's shortest bond.", "The values with spin–orbit coupling rest on a further run, with no atom moved and the spins started along c. All the others leave it out. A small change in an actinide's spin doesn't show that the coupling matters little.", "A partly filled 5f shell has several states in r²SCAN, and a calculation can end in one that is up to 0.1 eV per atom above the lowest, with another gap and another ranking of the magnetic orders.", "The moments on plutonium are the spins alone, without the orbital moment, which opposes the spin and is usually as large or larger. The real moments on plutonium, and their order, may be quite different, or they may vanish. With five 5f electrons plutonium's real moment is about 1 μB at most, and with six it is zero, so a larger spin here doesn't mean a larger real moment.", "r²SCAN puts the filled 5f levels of plutonium too high and the empty ones too low, so the real gap may be much wider than r²SCAN's."], "caution": "Some of these results are doubtful; see the notes after them.", "structure": {"cell": {"a": 4.096, "c": 19.73}, "sites": [["Na", "3a", 0, 0, 0], ["Pu", "3b", 0, 0, 0.5], ["S", "6c", 0, 0, 0.2437]], "relaxed_in": "r²SCAN", "starting_structure": "a calculated one from the Open Quantum Materials Database"}, "values": {"magnetic_order": "ferromagnetic", "kind_of_order_is_decided_in_this_method": false, "net_moment_μB_per_formula_unit": 5.0, "magnetisation_T": 0.61, "site_moments_μB": {"Pu": 4.74, "S": -0.06}, "with_spin_orbit": {"sizes_of_spin_moments_μB": {"Pu": 4.56}, "net_spin_moment_μB_per_formula_unit": 4.85}, "without_it_on_the_same_k_points": {"sizes_of_spin_moments_μB": {"Pu": 4.74}, "net_spin_moment_μB_per_formula_unit": 5.0}, "list_of_orders_from_another_structure_or_filling": [{"order": "spins opposed in 2/3 of the Pu–Pu pairs at 4.10 Å, 2/3 at 6.95 Å and 1/3 at 7.10 Å", "energy_meV_per_magnetic_atom": -180}, {"order": "spins opposed in 2/3 of the Pu–Pu pairs at 4.10 Å, 1/3 at 6.95 Å and 1/3 at 7.10 Å", "energy_meV_per_magnetic_atom": -179}, {"order": "spins opposed in 2/3 of the Pu–Pu pairs at 4.10 Å, 1/3 at 6.95 Å and 2/3 at 7.10 Å", "energy_meV_per_magnetic_atom": -172}, {"order": "spins opposed in 2/3 of the Pu–Pu pairs at 4.10 Å, 2/3 at 6.95 Å and 2/3 at 7.10 Å", "energy_meV_per_magnetic_atom": -172}, {"order": "parallel spins", "energy_meV_per_magnetic_atom": 0}]}, "ground_state": {"method": "r²SCAN", "program": "dft", "energy_above_hull_meV_per_atom": 0}, "notes_on_the_results": {"notes": ["Opposed spins lay about as low or lower in the rougher runs, and that order may not have been relaxed in the structure by which parallel spins then gained, so the kind of order isn't decided.", "By their coarse meshes of k-points, the list's energies can be several meV off.", "This is the lowest state found from six collinear starts. The list's distances and energies, per Pu, are from rougher runs with fewer k-points, on the structure to which parallel spins first relaxed. With the two compared states relaxed and with the full k-points, the best other state lies 6.8 meV per Pu higher. The gap depends on the magnetic order: on the k-points of the final runs in r²SCAN, an order with opposed spins at +6.8 meV per Pu has a gap about 0.6 eV wider than the given order's. The list leaves out further states, from +1.4 up. In the list, the state at 0 is a metal.", "Parallel spins gain 189 meV per Pu by a distortion that changes the crystal's symmetry, to which an opposed order led. Much of that gain may come from another filling of the f orbitals, and not from the atoms' moves.", "A distortion to a lower symmetry strains the crystal by up to 0.7%, which is averaged out in the structure that is given.", "Another order, which lay 1.4 meV per Pu above parallel spins in the rougher runs, has no final run on this state's structure. So their lead may be smaller.", "The list is from before parallel spins gained 189 meV per Pu, so its differences hold much of that gain, and aren't couplings of the spins."]}}